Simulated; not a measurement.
{"formula": "Mg5Bi", "space_group": "R32", "property": "optical response and colour of a metal", "method": {"name": "r²SCAN", "program": "dft", "known_error": "In our tests on 21 metals, its reflectance near 633 nm missed the measured one by 4 percentage points in the median, but by 19 to 28 in copper, TiN and AuAl₂, and in an earlier test by 38 in VN."}, "notes": ["The spectrum is that of independent particles, without local fields or spin–orbit coupling. The free electrons' damping isn't calculated, but taken as 0.1 eV. The transitions between bands are smeared by 0.1 eV, and their lifetimes, which would smooth peaks and dips, are left out.", "A reflectance is a flat surface's at normal incidence, and the colour is that of its mirror reflection in daylight. They and ε are means over polarisations. The film is free-standing and has that mean ε, and the sunlight is AM1.5G. The sphere is far smaller than the wavelength, and a value for a range is a mean over photon energy.", "The lowest plasmon is taken as the first energy at which ε₁ rises through zero with an ε₂ under 2, or under 5 if that zero is sharp. The strongest peak of energy loss can lie far higher. Over 8 eV ε₁ often grazes zero, so the plasmon can be many eV wide, and another zero could have counted. Its energy hasn't been tested against measurement."], "caution": "The crystal's structure or ground state is in some doubt; see the notes after the results.", "values": {"unscreened_plasma_energy_of_free_electrons_eV": 5.91, "least_unscreened_plasma_energy_over_polarisations_eV": 5.7, "polarisation_of_plasmon_and_onset": "none, as they are those of the mean ε", "lowest_plasmon_eV": 11.48, "interband_onset_eV": null, "reflectance_percent": {"450 nm": 82, "550 nm": 83, "633 nm": 83, "650 nm": 83}, "permittivity_at_633_nm": {"ε1": -32, "ε2": 21}, "interband_ε2": {"0.5 eV": 131, "0.75 eV": 68, "1 eV": 54, "1.25 eV": 53, "1.5 eV": 52, "2 eV": 19, "3 eV": 6.5, "5 eV": 1.7}, "plasmonic_quality_−ε1/ε2_at_633_nm": 1.5, "colour_CIELAB": {"L*": 93, "a*": 0, "b*": 1, "C*": 1}, "sunlight_absorbed_by_an_opaque_piece_percent": 19, "daylight_through_a_10_nm_film_percent": 17, "width_of_hyperbolic_range_eV": 0.0, "absorption_of_a_small_sphere_in_water_um2_per_um3": {"400 to 700 nm": 7.7, "700 to 1350 nm": 2.2}, "mean_interband_ε2_from_800_to_2500_nm": 65}, "structure": {"cell": {"a": 5.575, "c": 15.932}, "sites": [["Mg", "6c", 0, 0, 0.1695], ["Mg", "9d", 0.6691, 0, 0], ["Bi", "3b", 0, 0, 0.5]], "relaxed_in": "r²SCAN", "starting_structure": "a calculated one from the Alexandria database"}, "ground_state": {"method": "r²SCAN", "program": "dft", "energy_above_hull_meV_per_atom": 117, "magnetic_order": "none"}, "notes_on_the_results": {"notes": ["The free electrons' plasma energy is 5.91 eV (5.7 across c and 6.3 along c). With the transitions between bands, the lowest plasmon lies at 11.48 eV, where the mean ε₁ rises through zero and ε₂, with the free electrons' part, is 0.14.", "The mean ε₂ of the transitions between bands is already over 1 at 0.3 eV, the lowest energy that is looked at, so no onset is given. A clear window, in which it stays under 1 just above the plasmon, is looked for only where the plasmon lies under 5 eV.", "The absorption of a small sphere of it in water has no strong, clear peak between 0.5 and 5 eV, but rises to 190 μm² per μm³ by 5 eV. The sphere's plasmon needs ε₁ near −3.5 and a small ε₂.", "The remaining notes are on the crystal's structure and ground state.", "Another structure of this formula, one from Alexandria in space group Cmmm, lies 41 meV per atom below the crystal."]}, "run_times": {"this_property": ["r²SCAN single point with independent-particle optics (6 atoms, 448 k-points, 75 bands, k·p interpolation between the k-points): 96 s on 4 vCPUs (Intel Xeon)."]}}